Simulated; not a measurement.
{"formula": "BaTa(PO4)2", "space_group": "C2/m", "property": "altermagnetism and spin splitting", "method": {"name": "r²SCAN", "program": "dft", "known_error": "Its classing of a given order agreed with a second analysis for all 137 antiferromagnets in our tests, so it is as sure as the calculated order and structure."}, "notes": ["In the calculated order, spins are opposed in half of the Ta–Ta pairs at 4.96 Å and in all at 5.25 Å. The real crystal's pattern can be another.", "The values leave out spin–orbit coupling.", "The remaining notes are on the crystal's structure and ground state.", "The magnetic orders were compared without spin–orbit coupling, which is strong on Ta, and can change which is lowest.", "r²SCAN can choose the wrong magnetic order, or give one to a crystal that really has none."], "caution": "The crystal's structure or ground state is in some doubt; see the notes after the results.", "structure": {"cell": {"a": 8.424, "b": 5.249, "c": 7.971, "beta": 95.15}, "sites": [["Ba", "2a", 0, 0, 0], ["Ta", "2c", 0, 0, 0.5], ["P", "4i", 0.3655, 0, 0.7171], ["O", "4i", 0.2272, 0, 0.5753], ["O", "4i", 0.311, 0, 0.8924], ["O", "8j", 0.035, 0.2579, 0.3076]], "relaxed_in": "r²SCAN", "starting_structure": "a calculated one from the Alexandria database"}, "values": {"is_altermagnet": false, "largest_spin_moment_within_a_sphere_μB": 0.38}, "ground_state": {"method": "r²SCAN", "program": "dft", "energy_above_hull_meV_per_atom": 72, "magnetic_order": "antiferromagnetic"}, "notes_on_the_results": {"notes": ["It isn't an altermagnet, since a translation takes one spin's atoms to the other's, which makes the two spins' bands the same at every k-point. None of the orders that were searched is one.", "The remaining notes are on the crystal's structure and ground state.", "Without a U, the gap in r²SCAN of a compound with moments on an open d shell can be several times too narrow."]}}